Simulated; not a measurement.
{"formula": "Ba2Mg17", "space_group": "R-3m", "property": "surface energy and work function", "of": {"face": "(1 0 -1 1)", "termination": "half a plane of Mg, with BaMg2 at 1.24 Å beneath it as cut"}, "method": {"name": "r²SCAN on a slab", "program": "dft", "known_error": "In our r²SCAN tests, work functions were 0.2 eV too low on average and up to 0.7 (37 faces of 16 crystals), and five elements' mean surface energies within 21% of measurement; compounds' are untested."}, "notes": ["The surface stress is rough: in our test on one face of a metal, it went from 0.8 to 1.9 N/m with the mesh and the thickness.", "The cut leaves half of one plane on each side, and a face that ends in a whole plane can have very different values.", "The cut breaks 17.2 Ba–Mg (3.78 to 4.10 Å) and 17.2 Mg–Mg (3.04 to 3.25 Å) bonds per nm², for the two new faces together.", "The slab is bare and stoichiometric. A learned potential (PET-OMat) chose its cut and starting positions, from which r²SCAN relaxed it. A reconstruction may have been missed, and no other thickness was tried."], "values": {"surface_energy_J_per_m2": 0.66, "work_function_eV": 3.19, "tensile_surface_stress_averaged_over_directions_N_per_m": 0.2, "outer_atoms_move_out_from_slab_middle_A": {"Mg": -0.19}}, "structure": {"cell": {"a": 10.623, "c": 15.527}, "sites": [["Ba", "6c", 0, 0, 0.3388], ["Mg", "6c", 0, 0, 0.0976], ["Mg", "9d", 0.5, 0, 0.5], ["Mg", "18f", 0.2916, 0, 0], ["Mg", "18h", 0.1661, 0.8339, 0.1798]], "relaxed_in": "r²SCAN", "starting_structure": "a calculated one from the Materials Project", "slab": {"atoms": 76, "thickness_A": 15.8, "surface_cell": {"a": 8.03, "b": 16.05, "gamma": 82.9}}}, "ground_state": {"method": "r²SCAN", "program": "dft", "energy_above_hull_meV_per_atom": 0, "magnetic_order": "none"}, "notes_on_the_results": {"notes": ["Another cut of this face gives 0.66 J/m², as the mean of its two sides."]}, "run_times": {"this_property": ["The learned potential PET-OMat, first guess at the structure, which DFT may not use (19 atoms): 12 s on 4 vCPUs (Intel Xeon).", "The learned potential PET-OMat, screening and relaxations of candidate slabs, 3 runs (at most 112 atoms): from 59 s (1 face) to 2.6 min (12 faces) on 16 vCPUs (AMD EPYC), summing to 4.9 min.", "r²SCAN relaxation in a fixed cell, 6 runs (cell with vacuum, 4 steps): from 29 s (38 atoms, 25 k-points) to 89 s (76 atoms, 15 k-points) on 16 vCPUs, summing to 5.4 min.", "r²SCAN single point, 10 runs: from 30 s (38 atoms, 42 k-points, cell with vacuum) to 2.5 min (76 atoms, 28 k-points, cell with vacuum) on 16 vCPUs, summing to 14 min.", "Together these used 6.4 vCPU-hours.", "These runs were for 6 cuts of its faces together."]}}